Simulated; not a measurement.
{"material": "amorphous B₀.₆Si₀.₄O₁.₇ on monolayer MoS₂", "family": "amorphous insulators on monolayer channels", "design": {"channel": "MoS2", "host": "B", "guest": "Si", "share": 0.4, "nitrogen": 0}, "what": "one cell of amorphous B₀.₆Si₀.₄O₁.₇", "formula": "B28O80Si19", "method": "Quenched from the melt with the learned potential PET-MAD, which also gave the vibrations, and relaxed with its cell in r²SCAN (our DFT code). The gap with vibrations is from one snapshot, so its difference from the gap at rest is noisy. A gap is at Γ. It passes over one filled level for every 20 anions, and up to as many empty ones that are spread over fewer than ten atoms. The optical permittivity is from r²SCAN in VASP.", "check_against_measurements": {"summary": "This method failed its check, against 20 barriers for holes by photoemission on MoS₂ and WS₂ of one or more layers. A change of insulator was 1.31 eV off (root mean square), where 0.5 was allowed and predicting no change gives 1.28. The values were 1.0 eV off, and the worst, one each of TiO₂ and ZnO, 2.5 eV. Three changes of channel on silica were 0.95 eV off, against 0.57. Six conduction edges by internal photoemission were from 0.4 eV too low to 1.4 eV too high. These figures are from before hydrogen was tethered to the anions in the melt. The channel's gap, which the barrier for electrons subtracts, is unchecked, as are the density, the permittivity and the bonds.", "properties": {}}, "caveats": ["By our own rule, a cell is partly crystallised if its cations' strongest Bragg peak is over half a perfect crystal's. Glassy ones have 0.15 to 0.4 of it, and some lie between.", "The hybrid's gaps of these glasses can miss those of real films by about 2 eV either way. Silica's is 9.9 eV against a measured 8.9 (Afanas'ev and Stesmans, 2000)."], "quench_ps": 13.8, "partly_crystallised": false, "density_g_cm3": 1.855, "optical_permittivity_zz": 2.034, "gap_ev": {"r2scan": 6.569, "hse06": 7.641, "dielectric_dependent_pbe0": 10.875, "dielectric_dependent_pbe0_with_vibrations": 10.458}, "cations": {"B": {"anions_around": 2.964, "median_bond_angstrom": 1.364}, "Si": {"anions_around": 4.0, "median_bond_angstrom": 1.621}}, "largest_force_left_ev_angstrom": 0.054, "structure_from_learned_potential": {"lattice_angstrom": [[12.255, 0.0, 0.0], [0.0, 12.255, 0.0], [0.0, 0.0, 12.255]], "sites_fractional": [["B", 0.4816, 0.1128, 0.3387], ["O", 0.667, 0.8498, 0.0692], ["Si", 0.5214, 0.3611, 0.6373], ["O", 0.012, 0.5047, 0.6399], ["O", 0.3793, 0.1546, 0.3569], ["O", 0.564, 0.7501, 0.9034], ["B", 0.2433, 0.4416, 0.6335], ["O", 0.287, 0.6664, 0.4448], ["O", 0.2565, 0.5001, 0.5366], ["O", 0.0386, 0.5378, 0.2424], ["Si", 0.9986, 0.4232, 0.536], ["Si", 0.2867, 0.7797, 0.0086], ["O", 0.9424, 0.867, 0.2711], ["O", 0.6081, 0.9473, 0.9061], ["B", 0.6049, 0.8041, 0.1498], ["Si", 0.9327, 0.089, 0.0512], ["B", 0.9522, 0.3762, 0.8935], ["O", 0.4775, 0.8708, 0.7682], ["O", 0.7418, 0.7004, 0.4033], ["O", 0.0204, 0.5013, 0.4302], ["Si", 0.7432, 0.4151, 0.2488], ["Si", 0.9663, 0.6241, 0.1758], ["O", 0.5081, 0.0152, 0.3857], ["B", 0.3737, 0.6304, 0.382], ["O", 0.1692, 0.0316, 0.2256], ["O", 0.3055, 0.746, 0.1343], ["O", 0.6492, 0.7287, 0.2157], ["O", 0.3747, 0.0789, 0.5796], ["O", 0.8385, 0.1662, 0.9917], ["O", 0.5416, 0.961, 0.5706], ["O", 0.1715, 0.2406, 0.1954], ["B", 0.421, 0.4395, 0.453], ["O", 0.5067, 0.3293, 0.9306], ["O", 0.5287, 0.4164, 0.7547], ["O", 0.7139, 0.0313, 0.0441], ["Si", 0.1666, 0.9732, 0.7725], ["O", 0.4148, 0.5278, 0.3857], ["O", 0.7469, 0.2458, 0.4585], ["O", 0.4454, 0.0757, 0.9372], ["O", 0.9298, 0.9766, 0.9809], ["O", 0.4686, 0.4491, 0.5539], ["B", 0.5145, 0.4189, 0.8626], ["Si", 0.7505, 0.8157, 0.465], ["O", 0.523, 0.2548, 0.1081], ["O", 0.6508, 0.8936, 0.4236], ["Si", 0.3904, 0.7954, 0.2232], ["B", 0.5163, 0.3433, 0.0418], ["B", 0.737, 0.1208, 0.979], ["O", 0.5383, 0.0841, 0.7411], ["B", 0.4819, 0.7049, 0.9579], ["B", 0.6579, 0.7842, 0.6555], ["Si", 0.1028, 0.7605, 0.8567], ["O", 0.5977, 0.1506, 0.5379], ["O", 0.2562, 0.0422, 0.8416], ["O", 0.4537, 0.2501, 0.6473], ["O", 0.3356, 0.9023, 0.2763], ["O", 0.1852, 0.0012, 0.6453], ["O", 0.1313, 0.8408, 0.3023], ["B", 0.1901, 0.2958, 0.535], ["O", 0.1683, 0.7381, 0.9691], ["O", 0.813, 0.4312, 0.1373], ["B", 0.0377, 0.8157, 0.2471], ["B", 0.2342, 0.6106, 0.5246], ["O", 0.0221, 0.3418, 0.8317], ["O", 0.251, 0.3321, 0.6229], ["O", 0.8605, 0.8846, 0.4434], ["B", 0.0885, 0.2707, 0.264], ["B", 0.817, 0.3326, 0.4459], ["O", 0.2717, 0.114, 0.05], ["B", 0.5131, 0.5348, 0.0189], ["B", 0.3396, 0.2454, 0.4082], ["O", 0.512, 0.5202, 0.9079], ["O", 0.6431, 0.3327, 0.593], ["O", 0.5, 0.8394, 0.1627], ["O", 0.8753, 0.4116, 0.9589], ["Si", 0.216, 0.9421, 0.3132], ["O", 0.3756, 0.7211, 0.9315], ["Si", 0.4744, 0.861, 0.636], ["O", 0.5063, 0.64, 0.0501], ["B", 0.5715, 0.8297, 0.8239], ["B", 0.6631, 0.2416, 0.5313], ["O", 0.2365, 0.2384, 0.4519], ["Si", 0.1102, 0.5783, 0.6901], ["Si", 0.3209, 0.0345, 0.9565], ["O", 0.9404, 0.0393, 0.3629], ["O", 0.1805, 0.8416, 0.7856], ["B", 0.9147, 0.9309, 0.359], ["O", 0.8513, 0.6498, 0.2314], ["B", 0.9502, 0.106, 0.2742], ["B", 0.5696, 0.9596, 0.458], ["O", 0.0012, 0.2044, 0.2865], ["B", 0.6619, 0.9402, 0.0081], ["O", 0.6849, 0.5286, 0.282], ["B", 0.5747, 0.249, 0.2073], ["O", 0.0466, 0.0016, 0.825], ["O", 0.5556, 0.7586, 0.6085], ["O", 0.4011, 0.3381, 0.4094], ["O", 0.0724, 0.6499, 0.7926], ["B", 0.8761, 0.4709, 0.0551], ["O", 0.5564, 0.1627, 0.2743], ["O", 0.9004, 0.0756, 0.1788], ["Si", 0.493, 0.1251, 0.6221], ["O", 0.6658, 0.8173, 0.7598], ["O", 0.3061, 0.9108, 0.0002], ["O", 0.2097, 0.4954, 0.7246], ["O", 0.2286, 0.9804, 0.4395], ["Si", 0.1688, 0.1253, 0.1308], ["O", 0.0948, 0.3701, 0.3102], ["O", 0.9908, 0.8247, 0.885], ["O", 0.9388, 0.5626, 0.06], ["B", 0.0481, 0.4685, 0.3275], ["O", 0.6587, 0.1522, 0.9053], ["O", 0.8274, 0.3807, 0.3451], ["B", 0.988, 0.9357, 0.8956], ["O", 0.749, 0.7878, 0.5933], ["O", 0.8779, 0.37, 0.5311], ["O", 0.5193, 0.4466, 0.0868], ["O", 0.4194, 0.7018, 0.3105], ["Si", 0.2849, 0.9832, 0.5592], ["O", 0.0592, 0.1279, 0.0544], ["O", 0.6536, 0.3217, 0.2344], ["Si", 0.731, 0.6524, 0.2819], ["Si", 0.5576, 0.0713, 0.8688], ["O", 0.1607, 0.6577, 0.5937], ["O", 0.0816, 0.3203, 0.5336], ["O", 0.3517, 0.8688, 0.588], ["O", 0.0363, 0.7353, 0.169]]}, "structure_after_r2scan": {"lattice_angstrom": [[12.169, -0.551, -0.641], [-0.551, 12.627, 0.008], [-0.641, 0.008, 12.386]], "sites_fractional": [["B", 0.4799, 0.1359, 0.3533], ["O", 0.6492, 0.8293, 0.0607], ["Si", 0.5543, 0.3709, 0.646], ["O", 0.0298, 0.4932, 0.6246], ["O", 0.4137, 0.1768, 0.4215], ["O", 0.5406, 0.7153, 0.8736], ["B", 0.2616, 0.4604, 0.6539], ["O", 0.2926, 0.6645, 0.4471], ["O", 0.2782, 0.5124, 0.5573], ["O", 0.0116, 0.5091, 0.2318], ["Si", 0.0171, 0.4066, 0.527], ["Si", 0.2913, 0.8072, 0.0133], ["O", 0.9622, 0.8301, 0.3189], ["O", 0.6016, 0.944, 0.9142], ["B", 0.6079, 0.7837, 0.149], ["Si", 0.9614, 0.0584, 0.0439], ["B", 0.8094, 0.4827, 0.875], ["O", 0.4884, 0.839, 0.7317], ["O", 0.7179, 0.7295, 0.3852], ["O", 0.0384, 0.4725, 0.4174], ["Si", 0.7007, 0.4175, 0.2671], ["Si", 0.9412, 0.6087, 0.1995], ["O", 0.542, 0.0546, 0.3814], ["B", 0.3807, 0.6362, 0.3947], ["O", 0.219, 0.0394, 0.2188], ["O", 0.3141, 0.7665, 0.1356], ["O", 0.6516, 0.6922, 0.1843], ["O", 0.3864, 0.0745, 0.6042], ["O", 0.8653, 0.1396, 0.0133], ["O", 0.5381, 0.9557, 0.5487], ["O", 0.1923, 0.2395, 0.196], ["B", 0.4377, 0.4576, 0.4739], ["O", 0.5339, 0.3321, 0.9222], ["O", 0.595, 0.4162, 0.7651], ["O", 0.7358, 0.0025, 0.0579], ["Si", 0.1747, 0.9734, 0.7604], ["O", 0.4314, 0.5467, 0.4136], ["O", 0.7341, 0.2349, 0.463], ["O", 0.4566, 0.0723, 0.9529], ["O", 0.9453, 0.9662, 0.9519], ["O", 0.4944, 0.4614, 0.5757], ["B", 0.5399, 0.4174, 0.8544], ["Si", 0.7439, 0.8351, 0.4578], ["O", 0.5109, 0.2664, 0.0941], ["O", 0.6582, 0.921, 0.4173], ["Si", 0.4048, 0.7999, 0.2369], ["B", 0.5092, 0.3492, 0.0259], ["B", 0.7573, 0.0976, 0.0044], ["O", 0.5422, 0.0895, 0.7645], ["B", 0.4599, 0.7108, 0.9404], ["B", 0.6377, 0.7565, 0.6192], ["Si", 0.1108, 0.7624, 0.8423], ["O", 0.6089, 0.1517, 0.5787], ["O", 0.2653, 0.0495, 0.837], ["O", 0.473, 0.2633, 0.6585], ["O", 0.3628, 0.902, 0.2954], ["O", 0.1897, 0.9947, 0.6334], ["O", 0.1491, 0.8516, 0.279], ["B", 0.2136, 0.3038, 0.5617], ["O", 0.1797, 0.7415, 0.9583], ["O", 0.7421, 0.4377, 0.147], ["B", 0.0459, 0.8013, 0.2638], ["B", 0.2472, 0.613, 0.5302], ["O", 0.8584, 0.4995, 0.7956], ["O", 0.2718, 0.3543, 0.6521], ["O", 0.8658, 0.8939, 0.4534], ["B", 0.1016, 0.2552, 0.2496], ["B", 0.8097, 0.3182, 0.4418], ["O", 0.2932, 0.1368, 0.0438], ["B", 0.4736, 0.5267, 0.9824], ["B", 0.36, 0.262, 0.4477], ["O", 0.492, 0.5069, 0.8775], ["O", 0.658, 0.3395, 0.5851], ["O", 0.5246, 0.829, 0.193], ["O", 0.757, 0.4601, 0.9615], ["Si", 0.2437, 0.9476, 0.3072], ["O", 0.3936, 0.7903, 0.9438], ["Si", 0.4714, 0.8538, 0.6003], ["O", 0.4476, 0.625, 0.009], ["B", 0.5554, 0.7654, 0.7795], ["B", 0.6676, 0.2404, 0.5441], ["O", 0.263, 0.2427, 0.4939], ["Si", 0.1209, 0.5814, 0.683], ["Si", 0.3259, 0.0486, 0.9603], ["O", 0.974, 0.0176, 0.358], ["O", 0.1895, 0.8478, 0.7799], ["B", 0.9356, 0.9145, 0.3756], ["O", 0.8473, 0.6284, 0.2771], ["B", 0.9853, 0.0685, 0.2621], ["B", 0.579, 0.9788, 0.4508], ["O", 0.0225, 0.1741, 0.2654], ["B", 0.6601, 0.9247, 0.0116], ["O", 0.6648, 0.5273, 0.3138], ["B", 0.5278, 0.258, 0.2035], ["O", 0.0542, 0.9929, 0.8012], ["O", 0.5338, 0.7545, 0.557], ["O", 0.401, 0.3622, 0.4254], ["O", 0.0796, 0.6545, 0.7728], ["B", 0.7927, 0.4915, 0.0678], ["O", 0.4782, 0.1717, 0.249], ["O", 0.953, 0.0139, 0.1671], ["Si", 0.5013, 0.1403, 0.6493], ["O", 0.6405, 0.7342, 0.7267], ["O", 0.2849, 0.9349, 0.0121], ["O", 0.2232, 0.514, 0.7356], ["O", 0.2449, 0.9938, 0.4298], ["Si", 0.2001, 0.1307, 0.1277], ["O", 0.091, 0.3532, 0.2883], ["O", 0.0008, 0.819, 0.8641], ["O", 0.874, 0.5723, 0.0822], ["B", 0.0455, 0.443, 0.3126], ["O", 0.6739, 0.1411, 0.9427], ["O", 0.801, 0.373, 0.346], ["B", 0.9994, 0.9272, 0.8715], ["O", 0.7329, 0.7937, 0.5802], ["O", 0.8963, 0.3431, 0.5177], ["O", 0.4831, 0.4477, 0.0582], ["O", 0.4178, 0.702, 0.3175], ["Si", 0.29, 0.9852, 0.5573], ["O", 0.0856, 0.1136, 0.0474], ["O", 0.5967, 0.3302, 0.2653], ["Si", 0.7194, 0.6457, 0.2901], ["Si", 0.5653, 0.0647, 0.8908], ["O", 0.1722, 0.6558, 0.5874], ["O", 0.1036, 0.3162, 0.542], ["O", 0.342, 0.8695, 0.5699], ["O", 0.0254, 0.7147, 0.1956]]}, "run_times": ["r²SCAN and HSE06 on the channel in our DFT code, 2 runs (3 to 12 atoms): 8 to 30 s each on 16 vCPUs (AMD EPYC, Intel Xeon).", "melt, quench and vibrations of the glass with PET-MAD, 6 runs (127 atoms): 986 to 2,256 s each on 4 vCPUs (AMD EPYC, Intel Xeon).", "r²SCAN relaxation of the glass in our DFT code, 6 runs (127 atoms): 187 to 671 s each on 16 vCPUs (AMD EPYC).", "levels of the glass in our DFT code, once with HSE06 and twice with dielectric-dependent PBE0, 6 runs (127 atoms): 265 to 367 s each on 16 vCPUs (AMD EPYC, Intel Xeon).", "melt and quench of the film with PET-MAD, 16 runs (147 atoms): 2,147 to 4,354 s each on 4 vCPUs (AMD EPYC).", "relaxation of the sheet on the film with PET-MAD and D3, 16 runs (183 atoms): 515 to 844 s each on 4 vCPUs (AMD EPYC).", "r²SCAN+rVV10 relaxation of the stack in our DFT code, 16 runs (183 atoms): 61 to 147 s each on 16 vCPUs (AMD EPYC, Intel Xeon)."]}